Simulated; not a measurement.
{"formula": "La2AgInS5", "space_group": "Cmc2_1", "property": "refractive index and optical absorption", "method": {"name": "r²SCAN by independent particles, moved to HSE06's gap, without excitons, local fields, phonons or spin–orbit coupling", "program": "dft", "known_error": "In our tests on 54 crystals with direct gaps over 1.2 eV, it missed the refractive index measured below the gap by 3% on average, while Abbe numbers were about a quarter too high, and absorption near the edge was often only half the measured."}, "notes": ["r²SCAN misplaces the f levels of La, so the transitions from or to them are unreliable.", "The onsets share the error of HSE06's gap. In our tests on 80 compounds of Cu or Ag, HSE06 missed the measured gap by 0.35 eV on average, and was usually too narrow.", "The remaining notes are on the crystal's structure and ground state.", "r²SCAN puts Cu's and Ag's filled d levels too high, so such a compound's gap is typically 0.6 to 1.1 eV too narrow, and can close."], "structure": {"cell": {"a": 4.091, "b": 17.466, "c": 11.437}, "sites": [["Ag", "4a", 0, 0.2283, 0], ["La", "4a", 0, 0.1166, 0.2901], ["La", "4a", 0, 0.1264, 0.67], ["In", "4a", 0, 0.4131, 0.4665], ["S", "4a", 0, 0.0313, 0.0553], ["S", "4a", 0, 0.3, 0.3269], ["S", "4a", 0, 0.3071, 0.6462], ["S", "4a", 0, 0.3691, 0.9837], ["S", "4a", 0, 0.4872, 0.2716]], "relaxed_in": "r²SCAN", "starting_structure": "a calculated one from the Alexandria database"}, "values": {"refractive_index_at_long_wavelengths": 2.67, "electronic_permittivity": 7.15, "refractive_index_at_589_nm": 2.9, "refractive_index_at_589_nm_by_polarisation": {"along a": 2.89, "along b": 2.88, "along c": 2.93}, "birefringence_at_long_wavelengths": 0.036, "birefringence_at_589_nm": 0.041, "abbe_number": null, "onset_of_direct_absorption_at_1_per_μm_eV": 2.54, "onset_above_band_gap_eV": 0.29, "onset_of_direct_absorption_at_10_per_μm_eV": 3.37, "direct_absorption_at_589_nm_per_μm": 0, "efficiency_of_an_ideal_solar_cell_0.5_μm_thick_by_direct_absorption_percent": 12.3}, "ground_state": {"method": "r²SCAN", "program": "dft", "energy_above_hull_meV_per_atom": 34, "magnetic_order": "none"}, "notes_on_the_results": {"notes": ["Every transition is moved up by 0.54 eV, which makes the least direct gap 2.25 eV, as in HSE06. That is also its band gap.", "The transition across r²SCAN's least direct gap, at Γ, is weak: its Kane energy 2|p|²/m is 0.51 eV, as a mean over polarisations (0.00 along a, 1.5 along b and 0.00 along c). The first transition at that point whose mean Kane energy is 1 eV or more lies 0.46 eV higher.", "Some polarisation reaches 1 per μm at 2.32 eV, and at 2.69 eV all of them do, a spread of 0.37 eV. By axis, it is first reached at 2.69 eV along a, 2.32 eV along b and 2.57 eV along c.", "Up to 9 eV, the mean ε₂, smoothed, has peaks of 8.3 at 4.0 eV and 10 at 5.5 eV.", "The mean index rises by 0.2584 from 656 to 486 nm, for an Abbe number of 7.4, which doesn't count, since the crystal absorbs at or near those wavelengths.", "Sunlight (AM1.5G) offers 9.8 mA/cm² above the band gap of 2.25 eV, of which a film 500 nm thick on a mirror, with no reflection at its front, absorbs 6.9. With only the radiative loss of a perfect absorber with that gap, a film's efficiency would be 12.3%."]}, "run_times": {"this_property": ["HSE06 single point with band energies (18 atoms, 24 k-points, bands at 3 k-points): 61 s on 16 vCPUs (AMD EPYC).", "r²SCAN single point with independent-particle optics, 2 runs (18 atoms, 81 k-points): 56 s (1 k-point for the optics, 79 empty bands) and 21 min (125 empty bands) on 4 vCPUs (AMD EPYC).", "Together these used 1.7 vCPU-hours."]}}